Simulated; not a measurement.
{"material": "monolayer GaS on W(100)", "family": "contacts to monolayer semiconductors", "design": {"channel": "GaS", "contact": "W", "face": "(100)"}, "system": "monolayer GaS on W(100)", "channel": "GaS", "contact": "W", "contact_structure": "bcc", "contact_face": "(100)", "method": "One unstrained sheet on a slab of the contact, relaxed in r²SCAN+rVV10 by our DFT code, with 0.1 eV of Gaussian smearing, from a structure that the learned potential PET-MAD had chosen and relaxed. The free sheet's HSE06 band edges, with spin–orbit shifts from r²SCAN in VASP, are placed by the electrostatic potential at the sheet's innermost atoms. The values are the cells' weighted mean.", "check_against_measurements": {"summary": "Against published spectra of 18 monolayers on clean conductors (such as those of Bruix et al.), hole barriers were 0.20 eV off (root mean square, and 0.64 at worst), and the change from one channel to another 0.13 eV off, while three monolayer transistors' electron barriers (Xing et al. and Liu et al.) were 0.16 to 0.63 eV under the calculated ones. The change from one contact to another is much less sure: in those spectra it was 0.23 eV off, no better than predicting no change (0.20), and in devices, mostly of thicker flakes that were calculated as one sheet, it was 0.34 eV off against 0.42, a gain that rests on one laboratory's series, with only 5 of 14 large calculated changes measured at half their size or more. One more measured contact gave no result, as its relaxation didn't settle. A later comparison, with one spectrum each of MoSSe, WSSe, PtTe₂, phosphorene, arsenene and PbI₂ (such as that of Sakano et al.), was worse: their hole barriers were 0.38 eV off (0.73 for phosphorene), and a change of channel 0.41 eV, against 0.73 for predicting none. Beyond those, only the dichalcogenides of Mo and W, PtSe₂, InSe and GaSe were compared. The other properties, the metallic compounds and most of the other contacts weren't.", "properties": {"electron barrier": {"bar": "missed, with an error of 0.23 eV in a change of contact in spectra, against 0.20 for predicting no change, though it met the bar in devices and, over all the spectra, for a change of channel", "least_change_taken_as_resolved": "0.45 eV"}, "hole barrier": {"bar": "missed, with an error of 0.23 eV in a change of contact in spectra, against 0.20 for predicting no change, though it met the bar in devices and, over all the spectra, for a change of channel", "least_change_taken_as_resolved": "0.45 eV"}}, "failed": {"a barrier's change between two contacts, against spectra": "an error in a change of 0.23 eV, against a bar of 0.40 and 0.20 for predicting no change, though it beat that against devices"}}, "limits": "This is an ideal, clean and static contact to an undoped sheet, unlike a metal that is evaporated straight onto one. The free sheet's edges are moved rigidly, which leaves out the contact's screening of the gap and the mixing of their states. Barriers read from transistors can be far lower. Only pure Fe, Co and Ni have spin, and no charge density wave is looked for, though a contact's free top layer can relax into one. The sheet can shift one thin slab's work function by up to about 0.3 eV.", "caution": "Some of these results are doubtful; see the notes after them.", "definitions": "The electron barrier is the sheet's conduction edge less the Fermi level, and the hole barrier the Fermi level less its valence edge. The spacing is between the two facing planes of atoms. The work of separation parts the two without letting either relax.", "free_sheet": {"structure": "GaSe type", "lattice_A": [3.576, 3.576], "ionisation_energy_eV": 6.808, "electron_affinity_eV": 3.534}, "values": {"electron_barrier_eV": 1.659, "hole_barrier_eV": 1.616, "work_function_of_slab_underside_eV": 4.219, "vacuum_level_change_on_adding_sheet_eV": 0.915, "rigid_work_of_separation_J_per_m2": 4.643, "spacing_between_outer_planes_A": 1.845}, "cells": [{"contact_thickness": "6 planes", "contact_strains": [0.0181, -0.0204], "area_A2": 99.67, "weight": 0.5, "values": {"electron_barrier_eV": 1.636, "hole_barrier_eV": 1.639, "work_function_of_slab_underside_eV": 4.235, "vacuum_level_change_on_adding_sheet_eV": 0.884, "rigid_work_of_separation_J_per_m2": 4.649, "spacing_between_outer_planes_A": 1.844}, "largest_force_eV_per_A": 0.035, "structure_from_learned_potential": {"cell_A": [[0.0, 6.194, 0.0], [-16.092, -3.097, 0.0], [0.0, 0.0, 28.803]], "symbols": ["Ga", "Ga", "S", "S", "Ga", "Ga", "S", "S", "Ga", "Ga", "S", "S", "Ga", "Ga", "S", "S", "Ga", "Ga", "S", "S", "Ga", "Ga", "S", "S", "Ga", "Ga", "S", "S", "Ga", "Ga", "S", "S", "Ga", "Ga", "S", "S", "W", "W", "W", "W", "W", "W", "W", "W", "W", "W", "W", "W", "W", "W", "W", "W", "W", "W", "W", "W", "W", "W", "W", "W", "W", "W", "W", "W", "W", "W", "W", "W", "W", "W", "W", "W", "W", "W", "W", "W", "W", "W", "W", "W", "W", "W", "W", "W", "W", "W", "W", "W", "W", "W", "W", "W", "W", "W", "W", "W"], "positions_A": [[-20.493, 1.617, 20.627], [-20.829, 1.983, 18.242], [-20.506, 3.779, 21.551], [-19.77, 4.715, 16.589], [-17.003, 1.531, 20.61], [-17.573, 2.015, 18.259], [-16.896, 3.647, 21.647], [-16.308, 4.773, 16.628], [-18.623, 4.823, 20.558], [-18.104, 4.418, 18.167], [-18.766, 6.786, 21.803], [-19.22, 7.769, 16.61], [-13.531, 1.777, 20.554], [-14.283, 1.366, 18.254], [-13.281, 3.751, 21.761], [-12.986, 4.688, 16.614], [-15.078, 4.666, 20.616], [-14.647, 5.136, 18.235], [-15.193, 6.764, 21.705], [-15.97, 7.876, 16.606], [-9.898, 1.785, 19.873], [-10.396, 1.375, 17.241], [-9.779, 3.679, 21.388], [-9.652, 4.426, 16.607], [-11.611, 4.779, 20.467], [-11.277, 5.325, 18.094], [-11.557, 6.963, 21.289], [-12.723, 7.84, 16.58], [-6.15, 1.809, 20.403], [-5.553, 1.248, 18.093], [-6.275, 3.768, 21.67], [-6.304, 4.48, 16.54], [-7.987, 4.788, 20.518], [-7.94, 4.724, 18.075], [-8.109, 6.96, 21.204], [-7.246, 7.598, 16.467], [-0.005, 0.092, 14.751], [-3.273, 0.04, 14.74], [-6.472, -0.074, 14.702], [-9.634, -0.036, 14.802], [-12.881, 0.039, 14.746], [-0.024, 3.187, 14.752], [-3.255, 3.132, 14.732], [-6.51, 2.991, 14.698], [-9.653, 2.895, 14.767], [-12.887, 3.149, 14.732], [-1.589, 4.676, 13.227], [-4.8, 4.63, 13.212], [-8.028, -1.578, 13.227], [-11.216, -1.54, 13.282], [-14.504, -1.516, 13.221], [-1.645, 1.576, 13.236], [-4.867, 1.535, 13.204], [-8.082, 1.5, 13.175], [-11.26, 1.54, 13.22], [-14.472, 1.576, 13.217], [-3.218, 3.097, 11.587], [-6.437, 3.097, 11.587], [-9.655, 3.097, 11.587], [-12.873, 3.097, 11.587], [0.0, 6.194, 11.587], [-3.218, 0.0, 11.587], [-6.437, 0.0, 11.587], [-9.655, 0.0, 11.587], [-12.873, 0.0, 11.587], [0.0, 3.097, 11.587], [-4.828, 1.548, 10.059], [-8.046, 1.548, 10.059], [-11.264, 1.548, 10.059], [-14.482, 1.548, 10.059], [-1.609, 4.645, 10.059], [-4.828, 4.645, 10.059], [-8.046, 4.645, 10.059], [-11.264, -1.548, 10.059], [-14.482, -1.548, 10.059], [-1.609, 1.548, 10.059], [-6.437, 0.0, 8.392], [-9.655, 0.0, 8.392], [-12.873, 0.0, 8.392], [0.0, 3.097, 8.392], [-3.218, 3.097, 8.392], [-6.437, 3.097, 8.392], [-9.655, 3.097, 8.392], [-12.873, 3.097, 8.392], [0.0, 0.0, 8.392], [-3.218, 0.0, 8.392], [-8.046, 4.645, 7.0], [-11.264, -1.548, 7.0], [-14.482, -1.548, 7.0], [-1.609, 1.548, 7.0], [-4.828, 1.548, 7.0], [-8.046, 1.548, 7.0], [-11.264, 1.548, 7.0], [-14.482, 1.548, 7.0], [-1.609, 4.645, 7.0], [-4.828, 4.645, 7.0]]}, "structure_after_dft": {"cell_A": [[0.0, 6.194, 0.0], [-16.092, -3.097, 0.0], [0.0, 0.0, 28.803]], "symbols": ["Ga", "Ga", "S", "S", "Ga", "Ga", "S", "S", "Ga", "Ga", "S", "S", "Ga", "Ga", "S", "S", "Ga", "Ga", "S", "S", "Ga", "Ga", "S", "S", "Ga", "Ga", "S", "S", "Ga", "Ga", "S", "S", "Ga", "Ga", "S", "S", "W", "W", "W", "W", "W", "W", "W", "W", "W", "W", "W", "W", "W", "W", "W", "W", "W", "W", "W", "W", "W", "W", "W", "W", "W", "W", "W", "W", "W", "W", "W", "W", "W", "W", "W", "W", "W", "W", "W", "W", "W", "W", "W", "W", "W", "W", "W", "W", "W", "W", "W", "W", "W", "W", "W", "W", "W", "W", "W", "W"], "positions_A": [[-20.386, 1.598, 20.636], [-20.63, 2.013, 18.25], [-20.432, 3.754, 21.581], [-19.703, 4.713, 16.58], [-16.893, 1.554, 20.653], [-17.359, 2.042, 18.281], [-16.825, 3.672, 21.708], [-16.385, 4.81, 16.619], [-18.572, 4.829, 20.636], [-18.119, 4.399, 18.261], [-18.661, 6.812, 21.842], [-19.027, 7.772, 16.613], [-13.421, 1.794, 20.479], [-14.068, 1.321, 18.197], [-13.172, 3.816, 21.578], [-13.032, 4.654, 16.593], [-15.08, 4.69, 20.587], [-14.74, 5.146, 18.21], [-15.051, 6.791, 21.68], [-15.775, 7.916, 16.61], [-9.821, 1.761, 19.677], [-10.114, 1.422, 17.069], [-9.731, 3.655, 21.196], [-9.556, 4.433, 16.594], [-11.509, 4.843, 20.319], [-11.231, 5.255, 17.911], [-11.425, 6.979, 21.157], [-12.481, 7.8, 16.552], [-5.959, 1.828, 20.342], [-5.424, 1.23, 18.057], [-6.192, 3.758, 21.644], [-6.132, 4.522, 16.538], [-7.872, 4.71, 20.411], [-7.787, 4.262, 18.025], [-7.991, 6.934, 20.872], [-7.136, 7.635, 16.509], [0.0, 0.117, 14.749], [-3.239, 0.02, 14.741], [-6.458, -0.059, 14.716], [-9.648, -0.046, 14.777], [-12.856, 0.01, 14.732], [0.005, 3.199, 14.747], [-3.234, 3.138, 14.737], [-6.476, 3.016, 14.711], [-9.661, 2.986, 14.716], [-12.86, 3.112, 14.726], [-1.573, 4.674, 13.236], [-4.79, 4.638, 13.228], [-8.03, -1.584, 13.238], [-11.246, -1.552, 13.248], [-14.515, -1.521, 13.234], [-1.65, 1.578, 13.239], [-4.877, 1.542, 13.225], [-8.096, 1.506, 13.214], [-11.245, 1.536, 13.219], [-14.452, 1.575, 13.226], [-3.218, 3.097, 11.611], [-6.437, 3.097, 11.611], [-9.655, 3.097, 11.611], [-12.873, 3.097, 11.611], [0.0, 6.194, 11.611], [-3.218, 0.0, 11.611], [-6.437, 0.0, 11.611], [-9.655, 0.0, 11.611], [-12.873, 0.0, 11.611], [0.0, 3.097, 11.611], [-4.828, 1.548, 10.084], [-8.046, 1.548, 10.084], [-11.264, 1.548, 10.084], [-14.482, 1.548, 10.084], [-1.609, 4.645, 10.084], [-4.828, 4.645, 10.084], [-8.046, 4.645, 10.084], [-11.264, -1.548, 10.084], [-14.482, -1.548, 10.084], [-1.609, 1.548, 10.084], [-6.437, 0.0, 8.445], [-9.655, 0.0, 8.445], [-12.873, 0.0, 8.445], [0.0, 3.097, 8.445], [-3.218, 3.097, 8.445], [-6.437, 3.097, 8.445], [-9.655, 3.097, 8.445], [-12.873, 3.097, 8.445], [0.0, 0.0, 8.445], [-3.218, 0.0, 8.445], [-8.046, 4.645, 7.048], [-11.264, -1.548, 7.048], [-14.482, -1.548, 7.048], [-1.609, 1.548, 7.048], [-4.828, 1.548, 7.048], [-8.046, 1.548, 7.048], [-11.264, 1.548, 7.048], [-14.482, 1.548, 7.048], [-1.609, 4.645, 7.048], [-4.828, 4.645, 7.048]]}}, {"contact_thickness": "7 planes", "contact_strains": [0.0181, -0.0204], "area_A2": 99.67, "weight": 0.5, "values": {"electron_barrier_eV": 1.681, "hole_barrier_eV": 1.593, "work_function_of_slab_underside_eV": 4.203, "vacuum_level_change_on_adding_sheet_eV": 0.946, "rigid_work_of_separation_J_per_m2": 4.637, "spacing_between_outer_planes_A": 1.846}, "largest_force_eV_per_A": 0.027, "structure_from_learned_potential": {"cell_A": [[0.0, 6.194, 0.0], [-16.092, -3.097, 0.0], [0.0, 0.0, 30.397]], "symbols": ["Ga", "Ga", "S", "S", "Ga", "Ga", "S", "S", "Ga", "Ga", "S", "S", "Ga", "Ga", "S", "S", "Ga", "Ga", "S", "S", "Ga", "Ga", "S", "S", "Ga", "Ga", "S", "S", "Ga", "Ga", "S", "S", "Ga", "Ga", "S", "S", "W", "W", "W", "W", "W", "W", "W", "W", "W", "W", "W", "W", "W", "W", "W", "W", "W", "W", "W", "W", "W", "W", "W", "W", "W", "W", "W", "W", "W", "W", "W", "W", "W", "W", "W", "W", "W", "W", "W", "W", "W", "W", "W", "W", "W", "W", "W", "W", "W", "W", "W", "W", "W", "W", "W", "W", "W", "W", "W", "W", "W", "W", "W", "W", "W", "W", "W", "W", "W", "W"], "positions_A": [[-20.682, 1.611, 22.186], [-20.945, 2.143, 19.774], [-20.671, 3.781, 23.101], [-19.838, 4.665, 18.145], [-17.18, 1.538, 22.234], [-17.632, 2.043, 19.866], [-17.077, 3.658, 23.259], [-16.382, 4.779, 18.215], [-18.793, 4.843, 22.148], [-18.223, 4.431, 19.777], [-18.958, 6.798, 23.397], [-19.263, 7.757, 18.209], [-13.69, 1.747, 22.162], [-14.325, 1.329, 19.848], [-13.455, 3.728, 23.337], [-13.027, 4.677, 18.214], [-15.253, 4.64, 22.198], [-14.735, 5.1, 19.831], [-15.364, 6.742, 23.287], [-16.003, 7.88, 18.22], [-10.038, 1.752, 21.596], [-10.449, 1.396, 18.94], [-9.981, 3.642, 23.095], [-9.617, 4.518, 18.222], [-11.751, 4.721, 22.071], [-11.3, 5.264, 19.701], [-11.756, 6.898, 22.907], [-12.752, 7.815, 18.191], [-6.403, 1.815, 22.114], [-6.444, 1.062, 19.806], [-6.412, 3.781, 23.344], [-6.384, 4.48, 18.146], [-8.184, 4.72, 22.172], [-7.937, 5.034, 19.772], [-8.312, 6.908, 22.944], [-7.611, 7.656, 17.74], [-0.022, 0.091, 16.356], [-3.265, 0.019, 16.341], [-6.468, -0.085, 16.283], [-9.588, 0.015, 16.413], [-12.882, 0.026, 16.348], [-0.029, 3.185, 16.357], [-3.266, 3.107, 16.339], [-6.487, 3.042, 16.26], [-9.584, 2.869, 16.456], [-12.874, 3.139, 16.338], [-1.587, 4.668, 14.808], [-4.788, 4.629, 14.772], [-8.039, -1.574, 14.808], [-11.237, -1.543, 14.852], [-14.504, -1.522, 14.813], [-1.644, 1.571, 14.813], [-4.862, 1.533, 14.774], [-8.06, 1.517, 14.728], [-11.244, 1.55, 14.818], [-14.466, 1.574, 14.807], [-3.218, 3.097, 13.2], [-6.437, 3.097, 13.2], [-9.655, 3.097, 13.2], [-12.873, 3.097, 13.2], [0.0, 6.194, 13.2], [-3.218, 0.0, 13.2], [-6.437, 0.0, 13.2], [-9.655, 0.0, 13.2], [-12.873, 0.0, 13.2], [0.0, 3.097, 13.2], [-4.828, 1.548, 11.61], [-8.046, 1.548, 11.61], [-11.264, 1.548, 11.61], [-14.482, 1.548, 11.61], [-1.609, 4.645, 11.61], [-4.828, 4.645, 11.61], [-8.046, 4.645, 11.61], [-11.264, -1.548, 11.61], [-14.482, -1.548, 11.61], [-1.609, 1.548, 11.61], [-6.437, 0.0, 10.055], [-9.655, 0.0, 10.055], [-12.873, 0.0, 10.055], [0.0, 3.097, 10.055], [-3.218, 3.097, 10.055], [-6.437, 3.097, 10.055], [-9.655, 3.097, 10.055], [-12.873, 3.097, 10.055], [0.0, 0.0, 10.055], [-3.218, 0.0, 10.055], [-8.046, 4.645, 8.402], [-11.264, -1.548, 8.402], [-14.482, -1.548, 8.402], [-1.609, 1.548, 8.402], [-4.828, 1.548, 8.402], [-8.046, 1.548, 8.402], [-11.264, 1.548, 8.402], [-14.482, 1.548, 8.402], [-1.609, 4.645, 8.402], [-4.828, 4.645, 8.402], [-9.655, 3.097, 7.0], [-12.873, 3.097, 7.0], [0.0, 6.194, 7.0], [-3.218, 0.0, 7.0], [-6.437, 0.0, 7.0], [-9.655, 0.0, 7.0], [-12.873, 0.0, 7.0], [0.0, 3.097, 7.0], [-3.218, 3.097, 7.0], [-6.437, 3.097, 7.0]]}, "structure_after_dft": {"cell_A": [[0.0, 6.194, 0.0], [-16.092, -3.097, 0.0], [0.0, 0.0, 30.397]], "symbols": ["Ga", "Ga", "S", "S", "Ga", "Ga", "S", "S", "Ga", "Ga", "S", "S", "Ga", "Ga", "S", "S", "Ga", "Ga", "S", "S", "Ga", "Ga", "S", "S", "Ga", "Ga", "S", "S", "Ga", "Ga", "S", "S", "Ga", "Ga", "S", "S", "W", "W", "W", "W", "W", "W", "W", "W", "W", "W", "W", "W", "W", "W", "W", "W", "W", "W", "W", "W", "W", "W", "W", "W", "W", "W", "W", "W", "W", "W", "W", "W", "W", "W", "W", "W", "W", "W", "W", "W", "W", "W", "W", "W", "W", "W", "W", "W", "W", "W", "W", "W", "W", "W", "W", "W", "W", "W", "W", "W", "W", "W", "W", "W", "W", "W", "W", "W", "W", "W"], "positions_A": [[-20.384, 1.507, 22.217], [-20.618, 1.982, 19.835], [-20.407, 3.647, 23.207], [-19.675, 4.71, 18.168], [-16.876, 1.479, 22.242], [-17.323, 2.009, 19.871], [-16.804, 3.595, 23.302], [-16.382, 4.802, 18.21], [-18.561, 4.744, 22.247], [-18.1, 4.362, 19.862], [-18.652, 6.737, 23.428], [-19.003, 7.764, 18.199], [-13.396, 1.708, 22.096], [-14.042, 1.29, 19.806], [-13.157, 3.734, 23.188], [-13.036, 4.65, 18.172], [-15.057, 4.612, 22.178], [-14.734, 5.12, 19.806], [-15.041, 6.711, 23.28], [-15.739, 7.905, 18.198], [-9.833, 1.661, 21.243], [-10.144, 1.37, 18.656], [-9.706, 3.535, 22.765], [-9.524, 4.446, 18.171], [-11.493, 4.732, 21.912], [-11.227, 5.171, 19.515], [-11.401, 6.873, 22.752], [-12.476, 7.798, 18.142], [-5.909, 1.721, 21.962], [-5.342, 1.22, 19.677], [-6.188, 3.653, 23.226], [-6.14, 4.556, 18.14], [-7.843, 4.505, 21.875], [-7.768, 3.74, 19.518], [-7.955, 6.759, 22.275], [-7.093, 7.687, 18.182], [0.002, 0.104, 16.346], [-3.237, 0.014, 16.339], [-6.463, -0.035, 16.323], [-9.636, -0.04, 16.363], [-12.859, 0.015, 16.32], [0.012, 3.191, 16.344], [-3.228, 3.141, 16.331], [-6.454, 3.033, 16.313], [-9.674, 2.987, 16.306], [-12.865, 3.113, 16.316], [-1.564, 4.674, 14.818], [-4.791, 4.643, 14.808], [-8.025, -1.583, 14.818], [-11.25, -1.551, 14.822], [-14.521, -1.522, 14.808], [-1.656, 1.578, 14.816], [-4.879, 1.544, 14.81], [-8.092, 1.51, 14.801], [-11.246, 1.535, 14.799], [-14.446, 1.575, 14.808], [-3.218, 3.097, 13.213], [-6.437, 3.097, 13.213], [-9.655, 3.097, 13.213], [-12.873, 3.097, 13.213], [0.0, 6.194, 13.213], [-3.218, 0.0, 13.213], [-6.437, 0.0, 13.213], [-9.655, 0.0, 13.213], [-12.873, 0.0, 13.213], [0.0, 3.097, 13.213], [-4.828, 1.548, 11.646], [-8.046, 1.548, 11.646], [-11.264, 1.548, 11.646], [-14.482, 1.548, 11.646], [-1.609, 4.645, 11.646], [-4.828, 4.645, 11.646], [-8.046, 4.645, 11.646], [-11.264, -1.548, 11.646], [-14.482, -1.548, 11.646], [-1.609, 1.548, 11.646], [-6.437, 0.0, 10.081], [-9.655, 0.0, 10.081], [-12.873, 0.0, 10.081], [0.0, 3.097, 10.081], [-3.218, 3.097, 10.081], [-6.437, 3.097, 10.081], [-9.655, 3.097, 10.081], [-12.873, 3.097, 10.081], [0.0, 0.0, 10.081], [-3.218, 0.0, 10.081], [-8.046, 4.645, 8.458], [-11.264, -1.548, 8.458], [-14.482, -1.548, 8.458], [-1.609, 1.548, 8.458], [-4.828, 1.548, 8.458], [-8.046, 1.548, 8.458], [-11.264, 1.548, 8.458], [-14.482, 1.548, 8.458], [-1.609, 4.645, 8.458], [-4.828, 4.645, 8.458], [-9.655, 3.097, 7.058], [-12.873, 3.097, 7.058], [0.0, 6.194, 7.058], [-3.218, 0.0, 7.058], [-6.437, 0.0, 7.058], [-9.655, 0.0, 7.058], [-12.873, 0.0, 7.058], [0.0, 3.097, 7.058], [-3.218, 3.097, 7.058], [-6.437, 3.097, 7.058]]}}], "notes_on_the_results": {"notes": ["a bond in the sheet has changed by over 10%, so the barriers only say where the free sheet's edges would lie"]}, "run_times": ["starting structure from the learned potential PET-MAD, 2 runs (96 to 106 atoms): 86 to 120 s each on 16 vCPUs (AMD EPYC).", "r²SCAN+rVV10 relaxation in our DFT code, 3 runs (96 to 106 atoms): 215 to 1,770 s each on 60 vCPUs (AMD EPYC, Intel Xeon).", "r²SCAN+rVV10 single point in our DFT code, 2 runs (96 to 106 atoms): 127 to 164 s each on 60 vCPUs (AMD EPYC, Intel Xeon).", "r²SCAN+rVV10 single points on the whole and its two parts in our DFT code, 2 runs (96 to 106 atoms): 128 to 221 s each on 60 vCPUs (AMD EPYC)."]}